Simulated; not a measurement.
{"formula": "Cu6GaSn", "space_group": "P-6m2", "property": "orbital make-up of the electronic states", "method": {"name": "r²SCAN, with Löwdin's projections of the states", "program": "our DFT code", "known_error": "In our tests on 61 crystals, our DFT code and VASP agreed within 0.05 eV on a centre and 1 point on a share nine times in ten, but another choice of orbitals often changes a share by 10 to 60% of itself, and typically moves a centre by 0.1 eV, or by 0.3 for an early metal's d and 0.7 for a metal's p."}, "notes": ["Our DFT code projects the states on free atoms' orbitals, made orthogonal by Löwdin's method, and our own script averages over energy, so counts and shares are approximate.", "A shell's centre is the mean energy of the middle 80% of its filled states, over all its element's atoms, and its marks are the means around their 10% and 90% points. Its count includes its share of the bonds, so a formally empty shell has one too.", "Energies are from the Fermi level, and states are counted down to −12 eV, or −17 for Ga 4s, Ga 4p, Sn 5s and Sn 5p. A shell may have gaps between its marks, so its centre is a mean and needn't be a level. Weight in a distant band can pull a mark far out, and the centre too.", "Densities of states are of both spins, and are converged to about 5%, except beside narrow peaks and in dips. Those at the Fermi level are averaged over about 0.1 eV, so beside a steep edge they take in its tail.", "The rest of the states lies in shells that aren't named, such as most elements' outer s, or in no orbital, as between the atoms. Most metals' empty p shells aren't projected on, so their neighbours' counts and shares take in part of that weight.", "These states are calculated without spin–orbit coupling, which would split Sn 5p.", "The remaining notes are on the crystal's structure and ground state.", "r²SCAN puts grey tin, the reference for Sn, about 0.1 eV per atom too far below white tin, the metal (against the real difference in Mehl et al., arXiv:2010.07168). So a metal's formation energy can be about 0.1 eV too high for each Sn atom, as our fit to measured intermetallics also finds, with a wide scatter. That changes its energy above the hull only where elemental Sn is a competing phase."], "values": {"filled_shells": {"Cu 3d": {"electrons_per_atom": 9.8, "centre_eV": -3.34, "lower_mark_eV": -4.6, "upper_mark_eV": -2.2}, "Ga 4s": {"electrons_per_atom": 1.4, "centre_eV": -6.86, "lower_mark_eV": -9.5, "upper_mark_eV": -1.5}, "Ga 4p": {"electrons_per_atom": 2.8, "centre_eV": -3.75, "lower_mark_eV": -7.6, "upper_mark_eV": -0.5}, "Sn 5s": {"electrons_per_atom": 1.5, "centre_eV": -8.28, "lower_mark_eV": -10.8, "upper_mark_eV": -1.8}, "Sn 5p": {"electrons_per_atom": 3.3, "centre_eV": -4.18, "lower_mark_eV": -7.5, "upper_mark_eV": -0.7}}, "states_at_the_fermi_level_per_eV_per_atom": 0.3, "mean_states_per_eV_per_atom_in_ranges_from_the_fermi_level": {"−1.5 to 0 eV": 0.36, "−0.3 to 0 eV": 0.32, "0 to 0.3 eV": 0.27, "0 to 1.5 eV": 0.22}, "shares_at_the_fermi_level_percent": {"Cu 3d": 27, "Ga 4p": 21, "Sn 5p": 19, "Ga 4s": 4, "Sn 5s": 3, "the rest": 26}, "states_at_the_fermi_level_per_eV_per_atom_of_its_element": {"Cu 3d": 0.11, "Ga 4s": 0.087, "Ga 4p": 0.51, "Sn 5s": 0.082, "Sn 5p": 0.45}}, "structure": {"cell": {"a": 5.352, "c": 4.231}, "sites": [["Cu", "3j", 0.5096, 0.4904, 0], ["Cu", "3k", 0.8321, 0.1679, 0.5], ["Ga", "1a", 0, 0, 0], ["Sn", "1d", "1/3", "2/3", 0.5]], "relaxed_in": "r²SCAN", "starting_structure": "a calculated one from the Alexandria database"}, "ground_state": {"method": "r²SCAN", "program": "our DFT code", "energy_above_hull_meV_per_atom": 39, "magnetic_order": "none"}, "notes_on_the_results": {"notes": ["Within 1.5 eV of the Fermi level the density of states, per eV and atom and averaged over about 0.1 eV, is highest (0.54) at the lower end of that range. Within 1.5 eV of the Fermi level it is lowest (0.17) at the upper end of that range."]}, "run_times": {"this_property": ["Our DFT code, r²SCAN single point with density of states (8 atoms, 576 k-points, 3,136-point k-mesh for the density of states): 72 s on 4 vCPUs (AMD EPYC)."]}}